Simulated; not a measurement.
{"formula": "Cu3NbO4", "space_group": "I-42m", "property": "surface energy and work function", "of": {"face": "(1 0 1)", "terminations": ["half a plane of Cu, with O at 0.61 Å beneath it as cut", "half a plane of Cu, with O at 0.61 Å beneath it as cut"]}, "method": {"name": "r²SCAN on a slab", "program": "dft", "known_error": "In our r²SCAN tests, work functions were 0.2 eV too low on average and up to 0.7 (37 faces of 16 crystals), and five elements' mean surface energies within 21% of measurement; compounds' are untested."}, "notes": ["The surface stress is rough: in our test on one face of a metal, it went from 0.8 to 1.9 N/m with the mesh and the thickness.", "The cut leaves half of one plane on each side, and a face that ends in a whole plane can have very different values.", "The cut breaks 16.8 Cu–O (2.04 to 2.05 Å) bonds per nm², for the two new faces together.", "The slab's two sides end in the same planes, but their atoms may lie differently, so its energy and stress are their means, and any pair of numbers has one for each.", "The slab is bare and stoichiometric. A learned potential (PET-OMat) chose its cut and starting positions, from which r²SCAN relaxed it, with its middle held. A reconstruction may have been missed, and no other thickness was tried.", "The remaining notes are on the crystal's structure and ground state.", "r²SCAN binds monovalent Cu in oxides too weakly against divalent Cu and the metal, by about 0.1 eV for each Cu atom in our test against measurement. So it makes Cu₂O unstable against CuO and Cu, though the real one is stable.", "r²SCAN puts Cu's and Ag's filled d levels too high, so such a compound's gap is typically 0.8 to 1.5 eV too narrow, and can close."], "caution": "Some of these results are doubtful; see the notes after them.", "values": {"mean_surface_energy_J_per_m2": null, "work_function_eV": null, "mean_tensile_surface_stress_averaged_over_directions_N_per_m": -0.7, "outer_atoms_move_out_from_slab_middle_A": [{"Cu": -0.81}, {"Cu": -0.75}]}, "structure": {"cell": {"a": 4.65, "c": 9.142}, "sites": [["Cu", "2a", 0, 0, 0], ["Cu", "4d", 0, 0.5, 0.25], ["Nb", "2b", 0, 0, 0.5], ["O", "8i", 0.2347, 0.2347, 0.3816]], "relaxed_in": "r²SCAN", "starting_structure": "a calculated one from the Open Quantum Materials Database", "slab": {"atoms": 48, "thickness_A": 12.4, "surface_cell": {"a": 5.63, "b": 8.66, "gamma": 101.9}}}, "ground_state": {"method": "r²SCAN", "program": "dft", "energy_above_hull_meV_per_atom": 206, "magnetic_order": "none"}, "notes_on_the_results": {"notes": ["Relaxed in a learned potential, the crystal would itself distort in this face's cell. That may have lowered the surface energy by up to 0.19 J/m², so it isn't given as a value. The slab's free planes may have distorted too, so its other values are less sure.", "The crystal has next to no gap, but the slab has one of 0.70 eV, and its Fermi level is taken at the middle of that. So its levels are unreliable, and aren't given as values.", "The atoms of so soft a crystal can stay where the learned potential left them, with forces under the limit, so the outer atoms' moves are unsure."]}, "run_times": {"this_property": ["The learned potential PET-OMat, first guess at the structure, which DFT may not use (8 atoms): 10 s on 4 vCPUs (AMD EPYC).", "The learned potential PET-OMat, screening and relaxations of candidate slabs, 3 runs (at most 112 atoms): from 2.2 min (1 face) to 6.5 min (13 faces) on 16 vCPUs, summing to 11 min.", "r²SCAN relaxation in a fixed cell (32 atoms, 49 k-points, cell with vacuum, 7 steps): 8.2 min on 4 vCPUs (Intel Xeon Platinum 8488C).", "r²SCAN single point, 3 runs: from 29 s (8 atoms, 2,000 k-points) to 6.1 min (32 atoms, 100 k-points, cell with vacuum) on 4 vCPUs (Intel Xeon), summing to 8.9 min.", "r²SCAN single point (16 atoms, 1,120 k-points): 6 s on one H100 GPU.", "r²SCAN single point with band energies (32 atoms, 100 k-points, bands at 38 k-points, cell with vacuum): 8.9 min on 4 vCPUs (Intel Xeon 6975P-C).", "r²SCAN relaxation in a fixed cell, 3 runs (cell with vacuum): from 67 s (32 atoms, 42 k-points, 7 steps) to 1.9 min (48 atoms, 35 k-points, 6 steps) on 16 vCPUs (AMD EPYC), summing to 4.6 min.", "r²SCAN single point, 4 runs: from 54 s (16 atoms, 1,152 k-points) to 2.0 min (48 atoms, 70 k-points, cell with vacuum) on 16 vCPUs (AMD EPYC), summing to 5.8 min.", "r²SCAN single point with band energies, 3 runs (cell with vacuum): from 88 s (32 atoms, 90 k-points, bands at 22 k-points) to 3.2 min (48 atoms, 70 k-points, bands at 29 k-points) on 16 vCPUs, summing to 6.8 min.", "Together these used 9.4 vCPU-hours and 6 s of an H100.", "These runs were for 4 cuts of its faces together."]}}